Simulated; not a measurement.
{"material": "amorphous Ge₄₀Sb₂₀Se₄₀", "family": "selector and phase-change alloys", "design": {"base": "Sb", "second": "Ge", "second_percent": 40, "third": "Se", "third_percent": 40, "fourth": null, "fourth_percent": 0}, "nominal_atomic_percent": {"Ge": 40.0, "Sb": 20.0, "Se": 40.0}, "method": "One cell of this glass, which learned potentials quenched from the melt and DFT then relaxed. One cell's values scatter about the glass's. The melts were cooled under a load, which was chosen to bring six trial glasses near their measured densities. So fast a quench leaves more disorder than a real glass has, and the composition may really crystallise or unmix. VASP then calculated the cells in r²SCAN+rVV10 at one k-point, without spin. A cell counts as relaxed if no force is over 0.15 eV/Å. A learned potential proposes how the ions follow a strain or a field, and directions in which it slides are pinned. That can leave one cell's modulus a fifth too high. The moduli are Voigt's averages, an upper bound. Neighbours are counted within 0.4 Å of the sum of their covalent radii but not across four-membered rings, and their means are over the atoms. The mean bond length averages each kind of bond's median. The formation energy is from the elements' crystals and molecules, whose runs had their own cutoff and k-meshes, with no correction. The electrons' responses are plain r²SCAN's. The spectrum is of independent electrons on a finer mesh, with the empty bands raised by HSE06's shift. Tauc's line is fitted where α is 100,000 to 400,000 per cm. The index is at 1550 nm, from that spectrum alone. The index leaves out the defects' absorption, below the Tauc gap or under 0.25 eV in r²SCAN. A nearly gapless cell's index can be a fifth from the others'.", "check_against_measurements": {"summary": "Against measurements on chalcogenide films and glasses, this method's mean error, and its root-mean-square error in a change, were: density 3% low and 4% (32 cases, and 1 with no value); Young's modulus 14% low and 20% (32 cases); index 7% high and 11% (18 cases); dielectric constant κ 4% high and 24% (8 cases, and 2 with no value); Tauc gap 22% low and 29% (27 cases). Over amorphous materials of all sorts, they were 1% high and 2% for 50 bond lengths, and 1% high and 13% for 53 coordination numbers. Between like materials the Tauc gap did no better than predicting no change. There were too few cases to judge dielectric constant κ. No formation energy or thermal conductivity was compared.", "properties": {"density": {"bar": "met", "least_change_taken_as_resolved": "10%"}, "Young's modulus": {"bar": "missed, with an error in a change of 20%, against a bar of 13% and 44% for predicting no change", "least_change_taken_as_resolved": "22%"}, "refractive index": {"bar": "missed, with an error in a change of 11%, against a bar of 3.5% and 22% for predicting no change", "least_change_taken_as_resolved": "13%"}, "mean bond length": {"bar": "missed, with an error in a change of 2.7% among films, against a bar of 2% and 22% for predicting no change", "least_change_taken_as_resolved": "4%"}, "mean coordination number": {"bar": "missed, with an error in a change of 13% (15% among films), against a bar of 10% and 69% for predicting no change", "least_change_taken_as_resolved": "17%"}}, "failed": {"Tauc gap, between like materials": "an error in a change of 29%, against a bar of 9% and 24% for predicting no change"}}, "atoms_in_the_cell": {"Ge": 40, "Sb": 20, "Se": 40}, "density_g_per_cm3": 5.196, "youngs_modulus_gpa": 35.06, "mean_coordination": 3.08, "mean_bond_length_angstrom": 2.564, "formation_energy_ev_per_atom": -0.059, "static_dielectric_constant": 29.045, "refractive_index": 4.349, "tauc_gap_ev": 0.563, "bulk_modulus_gpa": 24.869, "shear_modulus_gpa": 13.857, "electronic_dielectric_constant": 15.669, "hse06_gap_between_levels_at_gamma_ev": 0.843, "failures": [], "structure_from_the_learned_potential": {"cubic_cell_side_angstrom": 13.966, "positions_angstrom": {"Ge": [[4.631, 0.106, 6.035], [3.77, 7.645, 1.937], [8.46, 12.842, 1.457], [7.698, 3.307, 9.179], [7.569, 6.774, 10.109], [4.64, 1.981, 1.255], [1.762, 13.304, 1.948], [8.371, 9.339, 1.986], [12.438, 6.389, 2.747], [3.638, 11.774, 6.762], [5.524, 3.789, 11.697], [0.739, 1.567, 1.329], [2.974, 8.746, 7.858], [8.458, 12.073, 5.275], [4.951, 8.751, 10.925], [7.069, 2.454, 1.229], [5.465, 10.854, 8.386], [3.057, 7.5, 11.914], [10.97, 4.471, 9.65], [3.661, 8.111, 5.519], [3.354, 10.462, 4.681], [3.338, 0.277, 12.008], [10.677, 4.213, 5.777], [0.306, 8.436, 4.717], [1.974, 6.523, 8.643], [10.294, 11.747, 10.85], [10.286, 5.887, 1.766], [13.26, 4.854, 10.412], [9.374, 3.814, 12.411], [9.178, 5.196, 3.898], [8.963, 8.845, 9.522], [5.724, 6.619, 4.886], [1.012, 8.877, 12.264], [0.746, 12.049, 0.063], [7.747, 3.226, 3.549], [9.557, 11.286, 7.488], [12.431, 9.618, 9.107], [4.222, 13.546, 1.385], [13.361, 4.197, 3.441], [5.509, 10.755, 3.57]], "Sb": [[4.901, 0.108, 9.745], [5.971, 2.722, 5.561], [0.985, 10.808, 3.491], [0.851, 1.334, 6.432], [10.251, 1.582, 6.266], [13.527, 11.62, 5.886], [1.543, 4.109, 1.832], [11.22, 3.837, 0.334], [10.948, 12.752, 2.555], [6.286, 13.246, 3.122], [9.9, 2.152, 10.374], [1.355, 12.777, 7.754], [0.54, 13.168, 11.606], [1.025, 3.023, 9.585], [11.625, 13.468, 12.532], [3.714, 3.197, 3.485], [13.54, 5.05, 13.051], [12.335, 1.851, 2.579], [12.136, 11.27, 0.319], [12.755, 7.829, 13.36]], "Se": [[10.108, 8.939, 7.395], [6.675, 1.665, 10.883], [8.382, 11.004, 0.0], [3.901, 6.373, 13.798], [4.425, 11.019, 10.609], [9.818, 5.955, 11.306], [1.924, 6.642, 4.691], [5.229, 5.64, 2.757], [12.911, 0.461, 4.839], [0.366, 9.286, 6.973], [1.825, 4.431, 7.502], [13.031, 1.698, 8.53], [11.474, 12.219, 8.709], [5.667, 5.054, 6.675], [7.764, 1.641, 7.32], [3.891, 1.631, 7.955], [13.726, 7.01, 9.544], [3.691, 2.645, 13.068], [0.611, 10.449, 10.509], [8.563, 0.922, 0.155], [6.89, 10.145, 5.449], [4.958, 12.906, 13.207], [9.265, 7.554, 0.473], [13.871, 1.546, 13.028], [8.088, 7.21, 4.618], [6.896, 8.108, 12.096], [2.884, 0.676, 4.402], [12.014, 7.695, 4.658], [2.176, 10.128, 13.946], [7.257, 4.305, 13.606], [0.155, 7.611, 1.594], [10.717, 9.357, 11.179], [13.088, 4.336, 5.796], [8.085, 11.228, 9.561], [10.273, 10.812, 4.103], [10.003, 5.474, 7.7], [5.482, 8.255, 8.603], [5.725, 9.33, 1.649], [3.015, 5.561, 10.565], [9.246, 1.389, 3.873]]}}, "structure_relaxed_by_dft": {"cubic_cell_side_angstrom": 13.953, "positions_angstrom": {"Ge": [[4.308, 0.261, 6.102], [3.791, 7.667, 1.937], [8.444, 12.788, 1.517], [7.72, 3.08, 9.191], [7.418, 6.718, 10.095], [4.611, 1.959, 1.287], [1.69, 13.398, 1.988], [8.354, 9.34, 1.976], [12.43, 6.499, 2.792], [3.61, 11.709, 6.855], [5.634, 3.497, 11.563], [0.762, 1.687, 1.148], [3.177, 8.758, 7.892], [8.368, 12.049, 5.341], [4.955, 8.767, 10.818], [7.044, 2.427, 1.214], [5.558, 11.524, 8.52], [3.071, 7.513, 11.872], [10.957, 4.445, 9.67], [3.716, 8.12, 5.519], [3.33, 10.501, 4.669], [3.237, 0.201, 12.084], [10.712, 4.111, 5.798], [0.353, 8.473, 4.826], [2.118, 6.479, 8.567], [10.479, 11.531, 10.806], [10.282, 5.963, 1.815], [13.264, 4.911, 10.343], [9.389, 3.638, 12.362], [9.23, 5.148, 3.955], [8.959, 8.71, 9.55], [5.766, 6.608, 4.877], [1.004, 8.89, 12.238], [0.646, 12.145, 0.094], [7.798, 3.202, 3.514], [9.469, 11.265, 7.573], [12.554, 9.37, 9.075], [4.186, 13.493, 1.419], [13.315, 4.226, 3.282], [5.503, 10.763, 3.581]], "Sb": [[4.795, 0.05, 9.783], [5.988, 2.67, 5.441], [0.946, 10.863, 3.498], [0.604, 1.486, 6.35], [10.29, 1.464, 6.271], [13.556, 11.749, 5.949], [1.586, 4.248, 1.736], [11.293, 3.977, 0.268], [10.943, 12.698, 2.637], [6.275, 13.25, 3.157], [10.066, 2.015, 10.248], [1.47, 12.958, 7.758], [0.271, 13.32, 11.64], [1.009, 2.999, 9.601], [11.379, 13.291, 12.596], [3.739, 3.399, 3.428], [13.604, 5.161, 12.965], [12.244, 1.98, 2.224], [12.069, 11.164, 0.422], [12.731, 7.879, 13.381]], "Se": [[9.94, 8.932, 7.356], [6.82, 1.297, 10.896], [8.328, 11.003, 13.934], [3.983, 6.43, 13.762], [4.206, 10.985, 10.536], [9.795, 5.825, 11.328], [1.938, 6.634, 4.825], [5.35, 5.686, 2.691], [12.796, 0.407, 4.757], [0.501, 9.369, 7.06], [1.903, 4.34, 7.467], [12.899, 1.712, 8.534], [11.516, 12.117, 8.657], [5.577, 4.954, 6.62], [7.735, 1.539, 7.235], [3.948, 1.781, 8.083], [13.679, 6.869, 9.063], [3.741, 2.623, 13.05], [0.452, 10.429, 10.502], [8.588, 0.897, 0.207], [6.795, 10.106, 5.5], [4.963, 12.891, 13.223], [9.005, 7.421, 0.495], [0.074, 1.806, 12.745], [8.152, 7.161, 4.736], [6.878, 8.161, 12.064], [2.701, 0.955, 4.429], [12.079, 7.611, 4.849], [2.124, 10.238, 13.865], [7.204, 4.207, 13.5], [0.186, 7.689, 1.633], [10.78, 9.146, 11.222], [13.128, 4.23, 5.683], [8.217, 11.153, 9.819], [10.344, 10.835, 4.316], [10.04, 5.438, 7.692], [5.623, 8.213, 8.591], [5.718, 9.365, 1.635], [2.953, 5.497, 10.591], [9.282, 1.333, 3.871]]}}, "run_times": ["melt and quench on a learned NEP in LAMMPS, and an anneal on PET-MAD-S 1.6, 6 runs (100 atoms): 1,346 to 2,042 s each on 4 vCPUs (AMD EPYC).", "r²SCAN+rVV10 relaxation in VASP, 6 runs (100 atoms): 327 to 1,135 s each on 16 vCPUs (AMD EPYC, Intel Xeon).", "r²SCAN response to a field in VASP, 4 runs (100 atoms): 1,589 to 2,535 s each on 16 vCPUs (AMD EPYC, Intel Xeon).", "r²SCAN+rVV10 force constants in VASP, 4 runs (100 atoms): 450 to 652 s each on 16 vCPUs (AMD EPYC, Intel Xeon).", "r²SCAN+rVV10 elastic constants in VASP, 6 runs (100 atoms): 755 to 1,497 s each on 16 vCPUs (AMD EPYC).", "HSE06 levels in VASP, 4 runs (100 atoms): 158 to 273 s each on 16 vCPUs (AMD EPYC).", "r²SCAN optical spectrum in VASP, 4 runs (100 atoms): 507 to 671 s each on 16 vCPUs (AMD EPYC, Intel Xeon)."]}